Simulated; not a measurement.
{"material": "amorphous SiO₂/largely crystalline HfO₂ with an oxide layer of 50% Al and 50% W", "family": "dipole layers between amorphous silica and largely crystalline hafnia", "design": {"dopant": "Al", "codopant": "W", "share": 50}, "added_cations_1e14_per_cm2": {"Al": 3.63, "W": 3.63}, "method": "Learned potentials made this structure. NEP89 quenched the two films, and PET-MAD relaxed them, and then, with every mass set to 25 u, melted the middle of the stack at 5000 K, held it at 3200 K for 4.5 ps, cooled it to 1400 K in 9 ps and then to 100 K, and relaxed it. r²SCAN at 500 eV (PAW, Γ point, dipole correction) then relaxed it for up to 12 steps, towards 0.12 eV/Å. Atoms tagged 0 stayed where the potentials put them, and those tagged 2 moved as one body. The undoped stacks' and crystalline oxides' values were calculated beforehand in the DFT code, with the same PAW files. A threshold shift is the vacuum step of a blank, which is the same stack with a layer of HfO₂, less this stack's.", "check_against_measurements": "This method missed its check: for six elements, differences between mean shifts were 0.32 V off, where 0.25 was allowed and predicting no change gives 0.44. That supports a large change's direction, and not its size. The other quantities are unchecked. Measured with Al alone, in other stacks: +40 mV for each 10¹⁴/cm² (Suarez-Segovia et al., IEEE Electron Device Letters), and +0.12 V for 0.56 nm of its oxide (Zheng et al., IEEE Transactions on Electron Devices, 2022). No measured shift was compared for W.", "limits": "There is no silicon channel, gate metal or fixed charge, and the layer was put at the interface by hand. The potentials have no explicit long-range electrostatics. PET-MAD's energies favour large dipoles more than r²SCAN's do, so it probably exaggerates differences between layers. The slab's free faces can set its gap. The melt's height is fixed by an assumed volume for each oxide, which the added thickness mostly repeats.", "note": "This is one small glass. Its step scatters from glass to glass by 0.6 to 1.2 V, depending on the layer, so only the mean of many is a prediction. A state's shares are as the DFT code divides it among the atoms, and another division would give other shares.", "zero_of_the_shifts": "The blank only adds HfO₂ to HfO₂, which should shift nothing, yet its vacuum step lies 0.26 ± 0.05 V from that of the stack with no layer, for an unknown cause. So the zero of these shifts is unsure by about that much, and those from the blank were mostly more negative than the measured ones.", "threshold_shift_of_all_cells_V": {"mean": 0.095, "standard_error": 0.073, "cells": 124, "mean_from_the_stack_with_no_layer": 0.362}, "r2SCAN": {"vacuum_step_hafnia_less_silica_eV": -1.465, "slab_gap_eV": 3.41, "highest_filled_state_shares": {"O": 0.95, "Si": 0.0, "Hf": 0.05, "W": 0.0, "Al": 0.0}, "lowest_empty_state_shares": {"O": 0.41, "Si": 0.0, "Hf": 0.03, "W": 0.55, "Al": 0.01}, "threshold_shift_V": 0.114, "largest_force_left_eV_per_angstrom": 0.106, "dopants": {"Al": {"effective_coordination_number": 4.41, "oxygen_bond_angstrom": 1.816, "share_of_its_oxygens_on_Si": 0.15, "share_of_its_oxygens_on_Hf": 0.38}, "W": {"effective_coordination_number": 4.11, "oxygen_bond_angstrom": 1.795, "share_of_its_oxygens_on_Si": 0.0, "share_of_its_oxygens_on_Hf": 0.33}}, "Si_O_Si_bridges": 47, "oxygens_on_one_Si": 2, "O_O_bonds": 0}, "structure_from_the_learned_potentials": {"cell_angstrom": [10.5, 10.5, 29.0], "elements": "O O O O Si O O Si O Si O Si O O O O O Si Si O O Si Si Si O Si O O O Si O O O Si Si O O O Si O Si O O Si O Si O O Si O O O O O Si O O O O O O Si O Si Si O O O Si O O Si O O Hf O O O O O Hf O Hf Hf O O O Hf Hf O Hf Hf O O Hf Hf O O O O O O O O O Hf O O Hf Hf O O O O O O O Hf O O O Hf Hf Hf O Hf Hf O O O Hf O O O Hf O O O Hf O Hf O Hf O O W O O W O O W Al O W O O Al O O O O O Al O O O Al O O", "tags": "11101010110011101010101001111111010100000111000000000001100111001111000111221212221211212222211111112212122121221211212111211122221221122111212211111111111111111111111111", "positions_angstrom": [[2.626, 6.011, 11.24], [7.672, 8.059, 9.658], [9.76, 2.184, 11.823], [5.884, 2.443, 5.278], [0.675, 1.664, 11.234], [0.564, 1.267, 5.192], [7.077, 1.801, 11.76], [8.22, 1.629, 8.078], [8.856, 5.911, 8.996], [3.751, 5.452, 10.223], [4.979, 0.571, 7.043], [3.121, 4.092, 7.46], [5.632, 10.028, 11.87], [0.501, 9.333, 9.496], [0.799, 7.85, 11.656], [8.508, 2.124, 5.038], [9.107, 9.264, 11.412], [9.2, 8.319, 5.655], [1.517, 8.314, 8.755], [8.0, 7.351, 5.049], [5.669, 0.901, 9.649], [5.835, 0.018, 8.296], [8.038, 8.04, 11.3], [1.862, 1.843, 8.555], [3.276, 1.653, 5.409], [4.396, 7.857, 8.807], [8.471, 1.914, 9.597], [3.182, 4.991, 8.788], [0.128, 5.204, 10.939], [1.142, 6.466, 10.847], [8.198, 4.099, 10.919], [1.112, 6.841, 9.272], [7.012, 6.582, 7.326], [9.059, 5.401, 10.528], [3.934, 6.487, 5.947], [3.036, 8.623, 9.256], [9.583, 1.3, 7.274], [5.411, 6.386, 5.253], [4.66, 1.943, 6.227], [0.157, 7.94, 5.006], [6.974, 6.236, 5.724], [0.849, 0.111, 11.739], [3.178, 2.008, 9.506], [8.359, 2.504, 11.076], [1.915, 0.639, 7.463], [9.534, 1.0, 5.671], [1.792, 3.168, 7.592], [2.84, 7.321, 5.088], [8.152, 7.243, 8.286], [7.395, 0.229, 7.89], [2.162, 9.77, 5.202], [4.149, 7.168, 7.389], [7.429, 4.682, 5.406], [3.195, 5.057, 6.172], [1.643, 8.293, 5.585], [4.452, 1.762, 11.845], [4.779, 6.69, 9.904], [9.048, 9.944, 5.404], [7.467, 2.858, 7.32], [8.614, 6.567, 11.534], [4.215, 4.073, 10.922], [5.749, 0.979, 11.267], [4.41, 3.12, 7.316], [1.981, 0.748, 5.818], [3.413, 2.647, 11.0], [0.642, 1.698, 9.6], [5.511, 8.981, 8.584], [1.927, 2.598, 11.662], [7.337, 3.072, 5.712], [9.196, 7.953, 7.258], [1.437, 8.235, 7.182], [0.198, 9.27, 11.101], [5.091, 0.347, 17.756], [3.93, 8.651, 20.271], [2.233, 0.55, 23.566], [0.48, 6.948, 23.991], [3.934, 2.822, 16.576], [2.236, 9.796, 21.982], [7.352, 0.688, 19.585], [5.734, 9.804, 21.979], [9.232, 0.551, 23.564], [5.733, 7.277, 22.18], [9.186, 10.176, 19.959], [5.733, 0.554, 23.563], [7.319, 5.916, 19.835], [0.437, 8.691, 20.356], [5.733, 2.027, 22.173], [7.681, 2.256, 18.182], [7.484, 8.39, 22.462], [7.484, 4.508, 23.936], [5.733, 5.803, 23.568], [0.485, 3.136, 22.464], [3.984, 4.507, 23.939], [0.491, 5.916, 20.166], [7.61, 7.493, 18.463], [0.542, 2.18, 18.788], [7.466, 0.687, 16.647], [4.241, 5.858, 19.63], [2.164, 6.236, 18.348], [6.274, 5.957, 17.366], [0.483, 4.506, 23.936], [9.234, 7.272, 22.17], [0.444, 0.749, 20.237], [7.486, 6.95, 23.99], [7.533, 8.687, 20.258], [7.484, 3.14, 22.462], [2.233, 7.269, 22.176], [8.007, 8.452, 16.48], [3.982, 8.388, 22.466], [9.209, 4.836, 19.849], [7.484, 9.758, 23.938], [0.482, 9.756, 23.933], [7.597, 3.388, 20.274], [2.233, 2.019, 22.175], [3.958, 3.393, 20.307], [5.727, 8.364, 18.416], [3.981, 6.949, 23.994], [5.796, 4.555, 19.888], [9.234, 2.022, 22.175], [9.275, 6.294, 18.354], [5.784, 3.058, 18.484], [2.285, 4.829, 19.839], [3.983, 3.14, 22.464], [3.783, 7.528, 18.488], [0.482, 3.433, 20.368], [2.206, 10.096, 19.898], [2.233, 5.8, 23.568], [5.733, 4.555, 21.981], [3.982, 1.699, 23.99], [3.984, 9.758, 23.94], [3.884, 2.081, 18.562], [7.482, 1.701, 23.988], [9.231, 9.8, 21.98], [2.139, 0.955, 18.338], [5.66, 9.962, 19.714], [9.234, 4.549, 21.978], [0.483, 1.697, 23.994], [2.127, 8.745, 18.438], [0.501, 7.384, 18.726], [4.034, 0.686, 20.076], [9.233, 5.802, 23.562], [9.454, 0.924, 18.144], [0.484, 8.386, 22.462], [2.235, 4.548, 21.983], [3.024, 2.94, 13.98], [4.404, 2.569, 14.901], [2.154, 6.088, 14.569], [5.826, 3.69, 14.58], [3.524, 7.088, 14.817], [7.127, 8.103, 12.692], [6.269, 9.171, 14.835], [6.529, 5.081, 15.808], [5.644, 8.949, 13.165], [4.91, 0.821, 14.921], [0.349, 8.571, 15.219], [9.301, 8.921, 18.402], [4.256, 7.892, 13.344], [5.903, 10.454, 16.157], [0.436, 7.468, 16.566], [7.556, 6.217, 14.911], [7.483, 3.736, 16.52], [2.176, 3.428, 18.432], [9.366, 3.427, 18.362], [7.731, 8.037, 14.735], [4.821, 5.832, 15.163], [9.46, 8.123, 14.152], [3.728, 7.85, 16.449], [8.846, 10.053, 16.981], [10.282, 10.14, 15.893], [1.966, 8.701, 14.53]]}, "structure_after_r2SCAN": {"cell_angstrom": [10.5, 10.5, 29.0], "elements": "O O O O Si O O Si O Si O Si O O O O O Si Si O O Si Si Si O Si O O O Si O O O Si Si O O O Si O Si O O Si O Si O O Si O O O O O Si O O O O O O Si O Si Si O O O Si O O Si O O Hf O O O O O Hf O Hf Hf O O O Hf Hf O Hf Hf O O Hf Hf O O O O O O O O O Hf O O Hf Hf O O O O O O O Hf O O O Hf Hf Hf O Hf Hf O O O Hf O O O Hf O O O Hf O Hf O Hf O O W O O W O O W Al O W O O Al O O O O O Al O O O Al O O", "tags": "11101010110011101010101001111111010100000111000000000001100111001111000111221212221211212222211111112212122121221211212111211122221221122111212211111111111111111111111111", "positions_angstrom": [[2.656, 6.021, 11.228], [7.663, 8.06, 9.641], [9.762, 2.198, 11.818], [5.884, 2.443, 5.278], [0.676, 1.671, 11.23], [0.564, 1.267, 5.192], [7.07, 1.869, 11.741], [8.22, 1.629, 8.078], [8.879, 5.922, 8.981], [3.773, 5.438, 10.217], [4.979, 0.571, 7.043], [3.121, 4.092, 7.46], [5.75, 10.04, 11.792], [0.539, 9.353, 9.476], [0.83, 7.865, 11.627], [8.508, 2.124, 5.038], [9.135, 9.294, 11.347], [9.2, 8.319, 5.655], [1.539, 8.311, 8.75], [8.0, 7.351, 5.049], [5.672, 0.947, 9.618], [5.835, 0.018, 8.296], [8.088, 8.057, 11.252], [1.862, 1.843, 8.555], [3.276, 1.653, 5.409], [4.411, 7.845, 8.809], [8.478, 1.925, 9.594], [3.181, 4.98, 8.794], [0.165, 5.198, 10.923], [1.17, 6.469, 10.836], [8.221, 4.13, 10.902], [1.125, 6.84, 9.262], [7.012, 6.582, 7.326], [9.102, 5.414, 10.506], [3.934, 6.487, 5.947], [3.054, 8.606, 9.269], [9.583, 1.3, 7.274], [5.411, 6.386, 5.253], [4.66, 1.943, 6.227], [0.157, 7.94, 5.006], [6.974, 6.236, 5.724], [0.864, 0.123, 11.74], [3.178, 1.996, 9.507], [8.369, 2.537, 11.062], [1.915, 0.639, 7.463], [9.534, 1.0, 5.671], [1.792, 3.168, 7.592], [2.84, 7.321, 5.088], [8.152, 7.243, 8.286], [7.395, 0.229, 7.89], [2.162, 9.77, 5.202], [4.149, 7.168, 7.389], [7.429, 4.682, 5.406], [3.195, 5.057, 6.172], [1.643, 8.293, 5.585], [4.458, 1.734, 11.831], [4.81, 6.667, 9.886], [9.048, 9.944, 5.404], [7.467, 2.858, 7.32], [8.689, 6.599, 11.502], [4.225, 4.057, 10.925], [5.781, 1.007, 11.231], [4.41, 3.12, 7.316], [1.981, 0.748, 5.818], [3.414, 2.637, 10.998], [0.641, 1.707, 9.598], [5.514, 8.985, 8.597], [1.929, 2.604, 11.654], [7.337, 3.072, 5.712], [9.196, 7.953, 7.258], [1.437, 8.235, 7.182], [0.231, 9.286, 11.074], [5.217, 0.403, 17.574], [4.082, 8.693, 20.053], [2.377, 0.604, 23.347], [0.624, 7.002, 23.771], [4.18, 2.919, 16.392], [2.38, 9.85, 21.763], [7.495, 0.727, 19.373], [5.878, 9.858, 21.759], [9.376, 0.605, 23.345], [5.877, 7.33, 21.96], [9.329, 10.219, 19.738], [5.877, 0.607, 23.344], [7.444, 5.95, 19.588], [0.576, 8.74, 20.135], [5.877, 2.08, 21.954], [7.82, 2.286, 17.94], [7.628, 8.444, 22.243], [7.628, 4.562, 23.716], [5.877, 5.857, 23.348], [0.629, 3.19, 22.245], [4.128, 4.561, 23.72], [0.628, 5.952, 19.953], [7.745, 7.53, 18.234], [0.682, 2.218, 18.556], [7.587, 0.676, 16.446], [4.392, 5.893, 19.402], [2.306, 6.276, 18.153], [6.402, 5.989, 17.114], [0.627, 4.56, 23.716], [9.378, 7.326, 21.95], [0.585, 0.796, 20.005], [7.63, 7.004, 23.77], [7.674, 8.724, 20.039], [7.628, 3.194, 22.242], [2.377, 7.323, 21.957], [8.182, 8.451, 16.261], [4.126, 8.442, 22.247], [9.344, 4.874, 19.628], [7.628, 9.812, 23.718], [0.626, 9.809, 23.714], [7.741, 3.441, 20.077], [2.377, 2.073, 21.956], [4.093, 3.439, 20.092], [5.868, 8.426, 18.17], [4.125, 7.003, 23.775], [5.94, 4.59, 19.679], [9.378, 2.076, 21.956], [9.413, 6.338, 18.159], [5.94, 3.081, 18.304], [2.424, 4.861, 19.618], [4.127, 3.193, 22.245], [3.93, 7.56, 18.275], [0.629, 3.472, 20.14], [2.351, 10.14, 19.675], [2.377, 5.853, 23.349], [5.877, 4.608, 21.761], [4.126, 1.753, 23.771], [4.128, 9.811, 23.72], [4.027, 2.125, 18.359], [7.626, 1.754, 23.769], [9.375, 9.853, 21.76], [2.293, 0.994, 18.12], [5.801, 10.007, 19.504], [9.378, 4.603, 21.759], [0.627, 1.751, 23.774], [2.279, 8.784, 18.223], [0.644, 7.415, 18.519], [4.177, 0.734, 19.88], [9.377, 5.856, 23.342], [9.592, 0.955, 17.913], [0.628, 8.439, 22.242], [2.379, 4.602, 21.764], [3.089, 2.945, 13.883], [4.537, 2.588, 14.701], [2.245, 6.048, 14.358], [5.943, 3.697, 14.288], [3.598, 7.067, 14.606], [7.188, 8.112, 12.641], [6.329, 9.138, 14.745], [6.632, 5.085, 15.57], [5.696, 8.97, 13.088], [5.018, 0.83, 14.747], [0.456, 8.565, 15.018], [9.434, 8.962, 18.185], [4.331, 7.885, 13.142], [6.004, 10.467, 15.992], [0.563, 7.468, 16.37], [7.699, 6.188, 14.688], [7.574, 3.729, 16.281], [2.32, 3.47, 18.205], [9.492, 3.461, 18.147], [7.833, 8.02, 14.539], [4.925, 5.824, 14.936], [9.567, 8.121, 13.952], [3.814, 7.819, 16.238], [8.989, 10.077, 16.761], [10.433, 10.15, 15.686], [2.073, 8.685, 14.316]]}, "run_times": ["melt and quench of 2 cells with the learned potential PET-MAD, 64 runs (170 atoms): 2,884 to 5,459 s each on 4 vCPUs (AMD EPYC).", "r²SCAN relaxation, 127 runs (170 atoms): 126 to 1,342 s each on 16 vCPUs (AMD EPYC, Intel Xeon).", "HSE06 single point, 4 runs (170 atoms): 478 to 1,537 s each on 16 vCPUs (AMD EPYC, Intel Xeon)."]}